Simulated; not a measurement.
{"formula": "Ag3Au2In", "space_group": "C2/c", "property": "optical response and colour of a metal", "method": {"name": "r²SCAN", "program": "dft", "known_error": "In our tests on 21 metals, its reflectance near 633 nm missed the measured one by 4 percentage points in the median, but by 19 to 28 in copper, TiN and AuAl₂, and in an earlier test by 38 in VN."}, "notes": ["The spectrum is that of independent particles, without local fields or spin–orbit coupling. The free electrons' damping isn't calculated, but taken as 0.1 eV. The transitions between bands are smeared by 0.1 eV, and their lifetimes, which would smooth peaks and dips, are left out.", "A reflectance is a flat surface's at normal incidence, and the colour is that of its mirror reflection in daylight. They and ε are means over polarisations. The film is free-standing and has that mean ε, and the sunlight is AM1.5G. The sphere is far smaller than the wavelength, and a value for a range is a mean over photon energy.", "r²SCAN puts the filled d bands of Ag and Au too high, so any transitions from them begin too low, in a true metal by some tenths of an eV.", "The lowest plasmon is taken as the first energy at which ε₁ rises through zero with an ε₂ under 2, or under 5 if that zero is sharp."], "structure": {"cell": {"a": 7.337, "b": 8.145, "c": 7.431, "beta": 100.28}, "sites": [["Ag", "4e", 0, 0.0931, 0.25], ["Ag", "8f", 0.2368, 0.084, 0.9947], ["Au", "8f", 0.1277, 0.2472, 0.6278], ["In", "4e", 0, 0.4286, 0.25]], "relaxed_in": "r²SCAN", "starting_structure": "a calculated one from the Alexandria database"}, "values": {"unscreened_plasma_energy_of_free_electrons_eV": 6.69, "least_unscreened_plasma_energy_over_polarisations_eV": 6.43, "polarisation_of_plasmon_and_onset": "none, as they are those of the mean ε", "lowest_plasmon_eV": null, "interband_onset_eV": null, "reflectance_percent": {"450 nm": 61, "550 nm": 66, "633 nm": 73, "650 nm": 75}, "permittivity_at_633_nm": {"ε1": -12, "ε2": 9.1}, "interband_ε2": {"0.5 eV": 100, "0.75 eV": 66, "1 eV": 29, "1.25 eV": 15, "1.5 eV": 10, "2 eV": 8.6, "3 eV": 7.4, "5 eV": 3.4}, "plasmonic_quality_−ε1/ε2_at_633_nm": 1.4, "colour_CIELAB": {"L*": 85, "a*": 2, "b*": 5, "C*": 6}, "sunlight_absorbed_by_an_opaque_piece_percent": 22, "daylight_through_a_10_nm_film_percent": 36, "width_of_hyperbolic_range_eV": 0.0, "absorption_of_a_small_sphere_in_water_um2_per_um3": {"400 to 700 nm": 24, "700 to 1350 nm": 2.3}, "mean_interband_ε2_from_800_to_2500_nm": 41}, "ground_state": {"method": "r²SCAN", "program": "dft", "energy_above_hull_meV_per_atom": 95, "magnetic_order": "none"}, "notes_on_the_results": {"notes": ["The free electrons' plasma energy is 6.69 eV (6.9 at 30° from a, 6.7 along b and 6.4 at 40° from c). The mean ε₁ first rises through zero at 5.84 eV, but with an ε₂ of 3.3 that is too damped to count as a plasmon. With such a loss a zero counts only if its width is under a fifth of its energy, and this one's width is more than that energy. The mean ε has no plasmon up to 22 eV.", "The mean ε₂ of the transitions between bands is already over 1 at 0.3 eV, the lowest energy that is looked at, so no onset is given.", "At 633 nm, by axis, ε is −15 + 7.3i at 47° from a, −15 + 9.1i along b and −6.6 + 11i at 36° from c. Depending on the polarisation, the reflectance runs from 59 to 82%, a contrast of 22 points by the unrounded values.", "Between 0.5 and 5 eV, a small sphere of it in water absorbs with its most prominent peak at 4.81 eV, where its cross-section for each volume is 110 μm² per μm³ and ε is −1.6 + 3.5i for the polarisation that absorbs most. The sphere's plasmon needs ε₁ near −3.5 and a small ε₂.", "From 5.71 eV to 6.35 eV, ε₁ is negative for one polarisation and positive for another. But to count as hyperbolic it has to be larger in size than ε₂ in both, and no such range is 0.05 eV wide. Within that stretch it comes nearest at 5.84 eV, where ε is −0.20 + 3.6i at 27° from a and 0.18 + 3.1i at 37° from c."]}, "run_times": {"this_property": ["r²SCAN single point with independent-particle optics (12 atoms, 294 k-points, 147-point k-mesh for the optics, 174 bands, k·p interpolation between the k-points): 47 s on 16 vCPUs (AMD EPYC)."]}}